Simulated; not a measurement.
{"formula": "Ca2V2O7", "space_group": "C2/m", "property": "point defect", "of": {"defect": "Ca on V's site"}, "method": {"name": "HSE06 supercell at one k-point, with the atoms held where r²SCAN left them after a search in PBEsol, and corrected for its size", "program": "VASP 6.6.1, with our DFT code for the band gap and the permittivities, and pydefect 0.10.1 for the correction"}, "notes": ["Charges from +3 to −3 were calculated, in a supercell of 66 atoms whose images lie 9.9 Å apart. There, at one mean-value k-point, away from Γ, VASP relaxed 25 defect structures with PBEsol, and then, with r²SCAN, the best at each charge that the defect held. A relaxation stops, often at its first step in the second functional, once it is predicted to gain under 4 meV more in the first or 8 meV in the second, and that gain is counted. One that runs out of steps may have up to 50 meV left. The size correction (after Kumagai and Oba) uses a static permittivity of 8.1 to 10.2 by axis.", "The remaining notes are on the crystal's structure and ground state.", "In our tests on thirteen oxides of pentavalent V, the gap in r²SCAN was from 13% narrower than the measured one to 30% wider, and more often wider."], "caution": "Some of these results are doubtful; see the notes after them.", "values": {"host_band_gap_eV": 4.78, "stable_charges": null, "transition_levels": [{"charges": "+3/+2", "above_valence_band_eV": 0.86, "below_conduction_band_eV": 3.92}, {"charges": "+2/+1", "above_valence_band_eV": 1.41, "below_conduction_band_eV": 3.36}, {"charges": "+1/-2", "above_valence_band_eV": null, "below_conduction_band_eV": null}, {"charges": "-2/-3", "above_valence_band_eV": 3.06, "below_conduction_band_eV": 1.72}]}, "structure": {"cell": {"a": 7.221, "b": 9.262, "c": 4.951, "beta": 102.31}, "sites": [["Ca", "4g", 0, 0.3054, 0], ["V", "4i", 0.225, 0, 0.4105], ["O", "2c", 0, 0, 0.5], ["O", "4i", 0.3864, 0, 0.7123], ["O", "8j", 0.2408, 0.1503, 0.2227]], "relaxed_in": "r²SCAN", "starting_structure": "a calculated one from the Alexandria database"}, "ground_state": {"method": "r²SCAN", "program": "our DFT code", "energy_above_hull_meV_per_atom": 0, "magnetic_order": "none"}, "notes_on_the_results": {"notes": ["VASP then ran HSE06 on seven of the defect's structures and on the perfect cell, with the atoms held. Those are the states that were stable in r²SCAN or might become so, and the hybrid hasn't tested any other charge. The valence-band top is the perfect cell's highest level, moved by r²SCAN's step from its k-point to the true top, and the gap of 4.8 eV is HSE06's by our DFT code.", "The study in r²SCAN has these doubts. The closed shell at a charge of −1 came out unstable beside a stable open one, from whose structure it wasn't started. So a lower form or spin of it may have been missed, and its energy and levels aren't settled. That charge may be the lowest in mid-gap, so the energy there isn't settled. The hybrid ran only on its structures, so a level beside a charge of −1 isn't settled here either.", "As the Fermi level rises through the gap, the defect's charge seems to go from +3 to +2, then +1, then −2, then −3. (+3/+2) lies 0.86 eV above the valence-band top and 3.92 eV below the conduction-band bottom. (+2/+1) lies 1.41 eV above the valence-band top and 3.36 eV below the conduction-band bottom. (+1/−2) isn't settled, and came out 2.80 eV above the valence-band top and 1.97 eV below the conduction-band bottom. It takes more than one electron at once (negative U), and there the charge 0 lies 0.52 eV higher and −1 lies 0.08 eV higher. (−2/−3) lies 3.06 eV above the valence-band top and 1.72 eV below the conduction-band bottom.", "Counting from the valence-band top, the study from r²SCAN's energies, in the same gap, has (+3/+2) at 0.55 eV; (+2/+1) at 1.39 eV; (+1/−2) at 2.58 eV; (−2/−3) at 3.18 eV. Not all of that study's levels are settled.", "At a charge of −3, it has 4 O at 2.12 to 2.22 Å, where V had 4 O at 1.69 to 1.77 Å. At a charge of −2, with one unpaired electron and 90% of the atoms' spin on two O, it has 4 O at 2.10 to 2.23 Å, where V had 4 O at 1.69 to 1.77 Å, and lies 0.3 Å off the site. At a charge of +1, it has 7 O at 2.24 to 2.46 Å, where V had 4 O at 1.69 to 1.77 Å, and lies 2.0 Å off the site, and one O atom has moved 1.9 Å towards the defect's site, and two O have formed a bond of 1.47 Å. At a charge of +2, with one unpaired electron and 96% of the atoms' spin on three O, it has 7 O at 2.23 to 2.57 Å, where V had 4 O at 1.69 to 1.77 Å, and lies 2.2 Å off the site, and one O atom has moved 1.9 Å off its site, and two O have formed a bond of 1.38 Å. At a charge of +3, it has 6 O at 2.25 to 2.51 Å, where V had 4 O at 1.69 to 1.77 Å, and lies 1.8 Å off the site, and 2 O atoms have moved 1.6 to 1.8 Å off their sites, and two O have formed a bond of 1.47 Å.", "At a charge of −1, HSE06 leaves a force of 1.7 eV/Å, net of any in the perfect cell, on an atom of a localised state that misses being stable by 0.08 eV, so that state might gain up to some tenths of an eV by relaxing.", "At a charge of +1 at least one starting structure didn't settle, or rearranged the whole cell, and is left out.", "At a charge of +1 and +2 it has moved so far that it is really an interstitial beside a vacancy. This Ca has no valence electron left to give once the defect's charge is −3, so at +1 and +3 the further holes are on the host's atoms. Only the nearest neighbours are listed, so longer bonds may be left out.", "In the study in r²SCAN, the last hole at a charge of +3 is bound hardly more deeply, if at all, than one that traps itself in the perfect crystal, which gains 0.69 eV with its self-interaction avoided. So it may belong or pass to the host, and that charge may not be stable. In such a compound of V, HSE06's gap may be too wide as well as too narrow, and the levels' depths err with it."], "on_the_method": {"known_error": "This sort of defect wasn't checked systematically, but donors' levels deeper than 0.1 eV were 0.3 eV from measured ones on average, and anion vacancies' 0.5 eV."}}, "run_times": {"this_property": ["Our DFT code, r²SCAN single point (11 atoms, 60 k-points): 8 s on 4 vCPUs (AMD EPYC).", "Our DFT code, HSE06 single point with band energies (11 atoms, 36 k-points, bands at 4 k-points): 43 s on 16 vCPUs (AMD EPYC).", "Our DFT code, r²SCAN single point with band energies (11 atoms, 135 k-points, bands at 4 k-points): 10 s on 4 vCPUs (AMD EPYC).", "Our DFT code, r²SCAN DFPT Γ-point phonons, permittivity and Born charges with their ground state (11 atoms, 60 k-points, further k-points of its own for the field's response): 19 s on 16 vCPUs (AMD EPYC).", "pydefect, finite-size charge corrections, 34 runs: 2 to 4 s each on 4 vCPUs, summing to 82 s.", "Its runs, timed or not, include those on the perfect crystal, and the semilocal search for the defect's structures."]}}